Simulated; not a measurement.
{"formula": "LaSnOTe2", "space_group": "P4/nmm", "property": "orbital make-up of the electronic states", "method": {"name": "r²SCAN+rVV10, with Löwdin's projections of the states", "program": "our DFT code", "known_error": "In our tests on 61 crystals, our DFT code and VASP agreed within 0.05 eV on a centre and 1 point on a share nine times in ten, but another choice of orbitals often changes a share by 10 to 60% of itself, and typically moves a centre by 0.1 eV, or by 0.3 for an early metal's d and 0.7 for a metal's p."}, "notes": ["Our DFT code projects the states on free atoms' orbitals, made orthogonal by Löwdin's method, and our own script averages over energy, so counts and shares are approximate.", "A shell's centre is the mean energy of the middle 80% of its filled states, over all its element's atoms, and its marks are the means around their 10% and 90% points. Its count includes its share of the bonds, so a formally empty shell has one too.", "Energies are from the Fermi level, and states are counted down to −12 eV, or −17 for Sn 5s and Te 5s. A shell may have gaps between its marks, so its centre is a mean and needn't be a level. Weight in a distant band can pull a mark far out, and the centre too.", "Densities of states are of both spins, and are converged to about 5%, except beside narrow peaks and in dips. Those at the Fermi level are averaged over about 0.1 eV, so beside a steep edge they take in its tail.", "The rest of the states lies in shells that aren't named, such as most elements' outer s, or in no orbital, as between the atoms. Most metals' empty p shells aren't projected on, so their neighbours' counts and shares take in part of that weight.", "The d shell of La is wide enough to take in part of the neighbours' states, so its weight in the filled states and at the Fermi level can be too high.", "The f shell of La is empty in the free atom, so its count is mixed in from other states, and its weight in the filled states and at the Fermi level depends much on the projection.", "These states are calculated without spin–orbit coupling, which would split Sn 5p and Te 5p."], "caution": "Some of these results are doubtful; see the notes after them.", "structure": {"origin_choice": 2, "cell": {"a": 4.152, "c": 16.263}, "sites": [["La", "2c", 0.25, 0.25, 0.0736], ["Sn", "2c", 0.25, 0.25, 0.6464], ["O", "2a", 0.75, 0.25, 0], ["Te", "2c", 0.25, 0.25, 0.4028], ["Te", "2c", 0.25, 0.25, 0.8154]], "relaxed_in": "r²SCAN+rVV10", "starting_structure": "a calculated one from the Alexandria database"}, "values": {"filled_shells": {"La 5d": {"electrons_per_atom": 1.4, "centre_eV": -3.32, "lower_mark_eV": -6.0, "upper_mark_eV": -1.3}, "La 4f": {"electrons_per_atom": 0.2, "centre_eV": -2.48, "lower_mark_eV": -3.8, "upper_mark_eV": -0.7}, "Sn 5s": {"electrons_per_atom": 1.6, "centre_eV": -7.01, "lower_mark_eV": -11.3, "upper_mark_eV": -2.0}, "Sn 5p": {"electrons_per_atom": 2.1, "centre_eV": -3.83, "lower_mark_eV": -10.7, "upper_mark_eV": -1.2}, "O 2p": {"electrons_per_atom": 4.7, "centre_eV": -3.23, "lower_mark_eV": -4.0, "upper_mark_eV": -2.2}, "Te 5s": {"electrons_per_atom": 1.8, "centre_eV": -10.82, "lower_mark_eV": -12.0, "upper_mark_eV": -7.5}, "Te 5p": {"electrons_per_atom": 4.4, "centre_eV": -2.11, "lower_mark_eV": -5.0, "upper_mark_eV": -0.6}}, "states_at_the_fermi_level_per_eV_per_atom": 0.19, "mean_states_per_eV_per_atom_in_ranges_from_the_fermi_level": {"−1.5 to 0 eV": 0.54, "−0.3 to 0 eV": 0.3, "0 to 0.3 eV": 0.16, "0 to 1.5 eV": 0.13}, "shares_at_the_fermi_level_percent": {"Te 5p": 59, "Sn 5s": 16, "Sn 5p": 15, "La 5d": 2, "O 2p": 2, "Te 5s": 2, "La 4f": 1, "the rest": 3}, "states_at_the_fermi_level_per_eV_per_atom_of_its_element": {"La 5d": 0.019, "La 4f": 0.006, "Sn 5s": 0.15, "Sn 5p": 0.14, "O 2p": 0.018, "Te 5s": 0.009, "Te 5p": 0.27}}, "ground_state": {"method": "r²SCAN+rVV10", "program": "our DFT code", "energy_above_hull_meV_per_atom": 41, "magnetic_order": "none"}, "notes_on_the_results": {"notes": ["What a shell has below the lowest energy that is counted, as in the 2s bands of N, O and F, is left out, so its count can be short. That limit may run through a band here, so the marks and centres of Sn 5p may depend on it.", "Within 1.5 eV of the Fermi level the density of states, per eV and atom and averaged over about 0.1 eV, is highest (0.87) at −1.15 eV. Within 1.5 eV of the Fermi level it is lowest (0.000) at the upper end of that range.", "The remaining notes are on the crystal's structure and ground state.", "Spin–orbit coupling takes the ground state's density of states at the Fermi level from 0.19 to 0.23 per eV per atom."]}, "run_times": {"this_property": ["Our DFT code, r²SCAN+rVV10 single point with density of states (10 atoms, 243 k-points, 1,024-point k-mesh for the density of states): 22 s on 16 vCPUs (AMD EPYC)."]}}